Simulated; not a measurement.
{"formula": "NiIrO4", "space_group": "I4_1md", "property": "magnetic ground state among collinear orders", "method": {"name": "r²SCAN+U (U = 2.4 eV on Ni)", "program": "dft", "known_error": "On oxides and halides with a U in our tests, it told rightly whether a magnet has a net moment or is an antiferromagnet in 158 of 184, missed measured ordered moments by 0.3 μB on average, and gave an order to 10 of 11 that really have none. Its competing phases and elements may have used one too. Put on one zero, their energies agreed within 0.13 meV per atom in nine of ten, but about one magnetic run in fifty ended in another state."}, "notes": ["The moments are spins alone, and a site's is that within a sphere whose radius is about 0.4 of its atom's shortest bond.", "A label such as O1 counts that element's sites, in the structure's order.", "The values with spin–orbit coupling rest on a further run, with no atom moved and the spins started along c. All the others leave it out.", "The polarisation is averaged over about 0.1 eV.", "Moments that are too large can reverse the polarisation's sign, as they do in iron."], "caution": "Some of these results are doubtful; see the notes after them.", "structure": {"cell": {"a": 6.277, "c": 6.155}, "sites": [["Ni", "4a", 0, 0, 0], ["Ir", "4a", 0, 0, 0.4867], ["O", "8b", 0, 0.1966, 0.2486], ["O", "8b", 0, 0.1964, 0.736]], "relaxed_in": "r²SCAN+U (U = 2.4 eV on Ni)", "starting_structure": "a calculated one from the Alexandria database"}, "values": {"magnetic_order": "ferromagnetic", "kind_of_order_is_decided_in_this_method": true, "net_moment_μB_per_formula_unit": 1.03, "magnetisation_T": 0.2, "site_moments_μB": {"Ni": 1.37, "Ir": -0.15, "O1": -0.09}, "spin_polarisation_at_fermi_level_percent": 35, "with_spin_orbit": {"sizes_of_spin_moments_μB": {"Ni": 1.36, "Ir": 0.14}, "net_spin_moment_μB_per_formula_unit": 1.04}, "without_it_on_the_same_k_points": {"sizes_of_spin_moments_μB": {"Ni": 1.37, "Ir": 0.15}, "net_spin_moment_μB_per_formula_unit": 1.01}, "list_of_orders": [{"order": "parallel spins", "energy_meV_per_magnetic_atom": 0}, {"order": "spins opposed in 1/4 of the Ni–Ni pairs at 3.50 Å and half at 5.40 Å", "energy_meV_per_magnetic_atom": 34}, {"order": "spins opposed in half of the Ni–Ni pairs at 3.50 Å and all at 5.40 Å", "energy_meV_per_magnetic_atom": 41}, {"order": "spins opposed in half of the Ni–Ni pairs at 3.50 Å and half at 5.40 Å", "energy_meV_per_magnetic_atom": 65}, {"order": "spins opposed in all of the Ni–Ni pairs at 3.50 Å and none at 5.40 Å", "energy_meV_per_magnetic_atom": 134}]}, "ground_state": {"method": "r²SCAN+U", "program": "dft", "energy_above_hull_meV_per_atom": 14}, "notes_on_the_results": {"notes": ["By their coarse meshes of k-points, the list's energies can be several meV off.", "The crystal lies 14 meV per atom above another structure of this formula, one from OQMD in space group Cmmm.", "This is the lowest state found from 13 collinear starts. The list's distances and energies, per Ni, are from rougher runs with fewer k-points, on the structure relaxed from parallel spins. With the two compared states relaxed and with the full k-points, the best other state lies 34 meV per Ni higher. The list leaves out further states, from +91 up.", "The electrons with a U may settle in several states, and this is the lowest that a search found in this cell.", "The crystal comes out as a metal with its U, which suits insulators: a U favours moments, and an order of charges or orbitals that would open a gap can be missed."]}}